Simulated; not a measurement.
{"formula": "Ca2Ir2Zn3Al", "space_group": "Cm", "property": "plasma frequency and Fermi velocity", "method": {"name": "r²SCAN", "program": "The DFT code and BoltzTraP2 26.3.1", "known_error": "In our tests on 28 metals, its plasma frequencies missed the measured ones by 13% in the median and were mostly too high, most of all in the magnets Fe and FeSn, at 1.7 and 2.6 times the measured."}, "notes": ["BoltzTraP2 interpolated the bands from 2731 irreducible k-points. The sums over the Fermi surface are at 300 K, without spin–orbit coupling. The plasma frequency is Drude's, unscreened. All electrons are taken to have one mean free path λ, which isn't calculated. Correlations that make electrons heavier are left out."], "structure": {"cell": {"a": 10.495, "b": 4.102, "c": 7.185, "beta": 90.43}, "sites": [["Ca", "2a", 0, 0, 0], ["Ca", "2a", 0.1184, 0, 0.5045], ["Ir", "2a", 0.2766, 0, 0.0088], ["Ir", "2a", 0.8341, 0, 0.5068], ["Zn", "2a", 0.398, 0, 0.6961], ["Zn", "2a", 0.4016, 0, 0.3171], ["Zn", "2a", 0.7133, 0, 0.8112], ["Al", "2a", 0.7324, 0, 0.1946]], "relaxed_in": "r²SCAN", "starting_structure": "a calculated one from the Open Quantum Materials Database"}, "values": {"plasma_frequency_eV": 3.75, "rms_fermi_velocity_1e5_m_per_s": 4.89, "resistivity_times_mean_free_path_1e-16_ohm_m2": 19.5, "lowest_plasma_frequency_eV": 2.48, "highest_plasma_frequency_eV": 4.36, "resistivity_times_mean_free_path_along_best_axis_1e-16_ohm_m2": 15.7, "resistivity_times_mean_free_path_along_worst_axis_1e-16_ohm_m2": 33.9}, "ground_state": {"method": "r²SCAN", "program": "dft", "energy_above_hull_meV_per_atom": 100, "magnetic_order": "none"}, "notes_on_the_results": {"notes": ["The plasma frequency is 4.36 eV along c, 4.12 along b and 2.48 normal to the bc plane, with a root mean square of 3.75. On their own k-mesh, these sums have 0.43 states per eV and atom at the Fermi level.", "The resistivity times λ is 15.7 × 10⁻¹⁶ Ω m² at 2° from c, 16.5 along b and 33.9 at 2° from the normal to the bc plane, with a harmonic mean of 19.5."]}, "run_times": {"this_property": ["r²SCAN single point with band energies, 8 runs (8 atoms, 288 k-points): from 12 s (bands at 320 k-points) to 77 s (bands at 1,022 k-points) on 16 vCPUs, summing to 4.3 min.", "BoltzTraP2, band interpolation and Boltzmann transport, 4 runs (8 atoms): from 5 s (4 bands, 148 irreducible k-points) to 41 s (5 bands, 2,731 irreducible k-points) on 4 vCPUs (AMD EPYC), summing to 61 s.", "Together these used 73 vCPU-minutes."]}}